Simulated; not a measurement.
{"formula": "Li10PbSi2O10", "space_group": "C2/m", "property": "infrared spectrum", "method": {"name": "r²SCAN, from the harmonic vibrations at Γ and the Born charges", "program": "dft", "known_error": "In our tests of r²SCAN on 200 measured infrared and Raman lines of 41 crystals, half of the frequencies were within 1.6% and nine in ten within 7%, soft ones worst, but no intensity was compared with a measurement."}, "notes": ["By symmetry, the optical modes are 40Ag + 29Bg, seen in Raman spectra alone; and 27Au + 39Bu, seen in infrared spectra alone.", "Only a few kinds of bond are examined in naming a mode's motion, so it may also stretch others.", "The lines are at their harmonic, transverse frequencies. Stability away from Γ wasn't calculated. Intensities are areas, averaged over directions and for a mole of the formula as it's written. A relative one has the largest as 100, and is null where symmetry forbids the line. Brackets give the direction of the field that is absorbed. Only the main shares of the kinetic energy are given.", "The values leave out spin–orbit coupling.", "The remaining notes are on the crystal's structure and ground state.", "The gap in r²SCAN is typically 20 to 30% too narrow, by our tests.", "With spin–orbit coupling a gap in r²SCAN is usually too narrow, so it needn't be nearer the real one than the gap without."], "caution": "Some of these results are doubtful; see the notes after them.", "structure": {"cell": {"a": 29.727, "b": 6.039, "c": 5.116, "beta": 99.46}, "sites": [["Li", "4i", 0.0078, 0, 0.7602], ["Li", "4i", 0.1761, 0, 0.4298], ["Li", "4i", 0.2298, 0, 0.1358], ["Li", "4i", 0.368, 0, 0.5137], ["Li", "8j", 0.0641, 0.214, 0.2298], ["Li", "8j", 0.1318, 0.2801, 0.0376], ["Li", "8j", 0.1949, 0.2586, 0.793], ["Pb", "4i", 0.461, 0, 0.2118], ["Si", "4i", 0.1005, 0, 0.6956], ["Si", "4i", 0.2807, 0, 0.6882], ["O", "4g", 0, 0.2501, 0], ["O", "4i", 0.0506, 0, 0.5031], ["O", "4i", 0.0946, 0, 0.01], ["O", "4i", 0.2277, 0, 0.739], ["O", "4i", 0.2856, 0, 0.3762], ["O", "4i", 0.4082, 0, 0.8566], ["O", "8j", 0.1298, 0.2186, 0.6437], ["O", "8j", 0.1937, 0.2741, 0.1756]], "relaxed_in": "r²SCAN", "starting_structure": "a calculated one from the Materials Project"}, "values": {"infrared_active_lines": 66, "strongest_line_cm-1": 927, "its_intensity_km_per_mol": 1064, "total_intensity_km_per_mol": 12985, "highest_polar_longitudinal_frequency_cm-1": 1016, "lines": [{"frequency_cm-1": 35, "symmetry": "Bg", "relative_intensity": null, "raman_active": true, "kinetic_energy": "Li 67%, O 29%"}, {"frequency_cm-1": 63, "symmetry": "Bg", "relative_intensity": null, "raman_active": true, "kinetic_energy": "Pb 81%"}, {"frequency_cm-1": 66, "symmetry": "Bu (⊥ b)", "relative_intensity": 0, "raman_active": false, "kinetic_energy": "Pb 42%, O 31%, Li 15%"}, {"frequency_cm-1": 67, "symmetry": "Au (∥ b)", "relative_intensity": 3, "raman_active": false, "kinetic_energy": "O 38%, Pb 36%"}, {"frequency_cm-1": 77, "symmetry": "Au (∥ b)", "relative_intensity": 15, "raman_active": false, "kinetic_energy": "Li 53%, O 42%"}, {"frequency_cm-1": 87, "symmetry": "Ag", "relative_intensity": null, "raman_active": true, "kinetic_energy": "Pb 65%, O 20%"}, {"frequency_cm-1": 91, "symmetry": "Bu (⊥ b)", "relative_intensity": 3, "raman_active": false, "kinetic_energy": "Pb 41%, O 35%"}, {"frequency_cm-1": 99, "symmetry": "Bg", "relative_intensity": null, "raman_active": true, "kinetic_energy": "O 56%, Li 18%, Si 15%"}, {"frequency_cm-1": 112, "symmetry": "Ag", "relative_intensity": null, "raman_active": true, "kinetic_energy": "Pb 86%"}, {"frequency_cm-1": 120, "symmetry": "Au (∥ b)", "relative_intensity": 0, "raman_active": false, "kinetic_energy": "O 43%, Li 27%, Pb 15%"}, {"frequency_cm-1": 135, "symmetry": "Ag", "relative_intensity": null, "raman_active": true, "kinetic_energy": "O 57%, Li 27%"}, {"frequency_cm-1": 137, "symmetry": "Bg", "relative_intensity": null, "raman_active": true, "kinetic_energy": "O 70%, Li 23%"}, {"frequency_cm-1": 146, "symmetry": "Ag", "relative_intensity": null, "raman_active": true, "kinetic_energy": "O 46%, Pb 26%"}, {"frequency_cm-1": 147, "symmetry": "Bu (⊥ b)", "relative_intensity": 3, "raman_active": false, "kinetic_energy": "O 48%, Pb 22%, Si 17%"}, {"frequency_cm-1": 157, "symmetry": "Ag", "relative_intensity": null, "raman_active": true, "kinetic_energy": "O 46%, Li 40%"}, {"frequency_cm-1": 162, "symmetry": "Bg", "relative_intensity": null, "raman_active": true, "kinetic_energy": "O 74%"}, {"frequency_cm-1": 163, "symmetry": "Bu (⊥ b)", "relative_intensity": 4, "raman_active": false, "kinetic_energy": "Li 48%, O 45%"}, {"frequency_cm-1": 166, "symmetry": "Au (∥ b)", "relative_intensity": 0, "raman_active": false, "kinetic_energy": "O 70%, Li 29%", "motion": "turns SiO₄ groups"}, {"frequency_cm-1": 181, "symmetry": "Bg", "relative_intensity": null, "raman_active": true, "kinetic_energy": "O 66%, Li 22%"}, {"frequency_cm-1": 194, "symmetry": "Ag", "relative_intensity": null, "raman_active": true, "kinetic_energy": "Li 55%, O 32%"}, {"frequency_cm-1": 204, "symmetry": "Au (∥ b)", "relative_intensity": 7, "raman_active": false, "kinetic_energy": "O 70%, Li 26%", "motion": "turns SiO₄ groups"}, {"frequency_cm-1": 208, "symmetry": "Bu (⊥ b)", "relative_intensity": 43, "raman_active": false, "kinetic_energy": "Li 62%, O 36%"}, {"frequency_cm-1": 211, "symmetry": "Ag", "relative_intensity": null, "raman_active": true, "kinetic_energy": "O 53%, Si 24%, Li 23%", "motion": "shifts SiO₄ groups"}, {"frequency_cm-1": 217, "symmetry": "Bu (⊥ b)", "relative_intensity": 7, "raman_active": false, "kinetic_energy": "O 60%, Li 23%, Si 17%"}, {"frequency_cm-1": 232, "symmetry": "Ag", "relative_intensity": null, "raman_active": true, "kinetic_energy": "O 63%, Li 29%"}, {"frequency_cm-1": 239, "symmetry": "Ag", "relative_intensity": null, "raman_active": true, "kinetic_energy": "O 59%, Si 29%", "motion": "shifts SiO₄ groups"}, {"frequency_cm-1": 240, "symmetry": "Bu (⊥ b)", "relative_intensity": 14, "raman_active": false, "kinetic_energy": "Li 55%, O 34%"}, {"frequency_cm-1": 241, "symmetry": "Bg", "relative_intensity": null, "raman_active": true, "kinetic_energy": "Li 59%, O 39%"}, {"frequency_cm-1": 245, "symmetry": "Bu (⊥ b)", "relative_intensity": 11, "raman_active": false, "kinetic_energy": "O 49%, Li 46%"}, {"frequency_cm-1": 260, "symmetry": "Au (∥ b)", "relative_intensity": 0, "raman_active": false, "kinetic_energy": "Li 68%, O 32%"}, {"frequency_cm-1": 263, "symmetry": "Bu (⊥ b)", "relative_intensity": 30, "raman_active": false, "kinetic_energy": "Li 49%, O 48%"}, {"frequency_cm-1": 263, "symmetry": "Bg", "relative_intensity": null, "raman_active": true, "kinetic_energy": "O 59%, Li 34%"}, {"frequency_cm-1": 270, "symmetry": "Bg", "relative_intensity": null, "raman_active": true, "kinetic_energy": "O 64%, Li 34%"}, {"frequency_cm-1": 272, "symmetry": "Au (∥ b)", "relative_intensity": 0, "raman_active": false, "kinetic_energy": "Li 62%, O 33%"}, {"frequency_cm-1": 274, "symmetry": "Ag", "relative_intensity": null, "raman_active": true, "kinetic_energy": "O 65%, Li 30%"}, {"frequency_cm-1": 276, "symmetry": "Bu (⊥ b)", "relative_intensity": 6, "raman_active": false, "kinetic_energy": "O 56%, Li 38%"}, {"frequency_cm-1": 276, "symmetry": "Au (∥ b)", "relative_intensity": 0, "raman_active": false, "kinetic_energy": "O 52%, Li 47%"}, {"frequency_cm-1": 283, "symmetry": "Ag", "relative_intensity": null, "raman_active": true, "kinetic_energy": "Li 80%"}, {"frequency_cm-1": 284, "symmetry": "Bg", "relative_intensity": null, "raman_active": true, "kinetic_energy": "O 52%, Li 44%"}, {"frequency_cm-1": 291, "symmetry": "Ag", "relative_intensity": null, "raman_active": true, "kinetic_energy": "Li 66%, O 32%"}, {"frequency_cm-1": 299, "symmetry": "Bg", "relative_intensity": null, "raman_active": true, "kinetic_energy": "Li 63%, O 34%"}, {"frequency_cm-1": 302, "symmetry": "Au (∥ b)", "relative_intensity": 0, "raman_active": false, "kinetic_energy": "O 72%, Li 27%"}, {"frequency_cm-1": 312, "symmetry": "Bu (⊥ b)", "relative_intensity": 42, "raman_active": false, "kinetic_energy": "Li 63%, O 34%"}, {"frequency_cm-1": 322, "symmetry": "Bg", "relative_intensity": null, "raman_active": true, "kinetic_energy": "O 60%, Li 39%"}, {"frequency_cm-1": 327, "symmetry": "Bu (⊥ b)", "relative_intensity": 7, "raman_active": false, "kinetic_energy": "Li 58%, O 40%"}, {"frequency_cm-1": 328, "symmetry": "Ag", "relative_intensity": null, "raman_active": true, "kinetic_energy": "Li 71%, O 25%"}, {"frequency_cm-1": 330, "symmetry": "Au (∥ b)", "relative_intensity": 8, "raman_active": false, "kinetic_energy": "O 49%, Li 49%"}, {"frequency_cm-1": 343, "symmetry": "Ag", "relative_intensity": null, "raman_active": true, "kinetic_energy": "Li 58%, O 41%"}, {"frequency_cm-1": 349, "symmetry": "Bu (⊥ b)", "relative_intensity": 28, "raman_active": false, "kinetic_energy": "Li 69%, O 29%"}, {"frequency_cm-1": 350, "symmetry": "Bg", "relative_intensity": null, "raman_active": true, "kinetic_energy": "O 63%, Li 34%"}, {"frequency_cm-1": 359, "symmetry": "Bu (⊥ b)", "relative_intensity": 7, "raman_active": false, "kinetic_energy": "O 59%, Li 39%"}, {"frequency_cm-1": 364, "symmetry": "Ag", "relative_intensity": null, "raman_active": true, "kinetic_energy": "Li 57%, O 38%"}, {"frequency_cm-1": 371, "symmetry": "Bg", "relative_intensity": null, "raman_active": true, "kinetic_energy": "Li 63%, O 33%"}, {"frequency_cm-1": 375, "symmetry": "Au (∥ b)", "relative_intensity": 46, "raman_active": false, "kinetic_energy": "O 52%, Li 44%"}, {"frequency_cm-1": 381, "symmetry": "Bg", "relative_intensity": null, "raman_active": true, "kinetic_energy": "O 62%, Li 33%"}, {"frequency_cm-1": 382, "symmetry": "Ag", "relative_intensity": null, "raman_active": true, "kinetic_energy": "O 54%, Li 44%"}, {"frequency_cm-1": 382, "symmetry": "Au (∥ b)", "relative_intensity": 3, "raman_active": false, "kinetic_energy": "O 76%, Li 22%"}, {"frequency_cm-1": 386, "symmetry": "Bu (⊥ b)", "relative_intensity": 3, "raman_active": false, "kinetic_energy": "O 53%, Li 41%"}, {"frequency_cm-1": 392, "symmetry": "Au (∥ b)", "relative_intensity": 2, "raman_active": false, "kinetic_energy": "Li 60%, O 35%"}, {"frequency_cm-1": 399, "symmetry": "Bg", "relative_intensity": null, "raman_active": true, "kinetic_energy": "O 56%, Li 43%"}, {"frequency_cm-1": 399, "symmetry": "Bu (⊥ b)", "relative_intensity": 17, "raman_active": false, "kinetic_energy": "Li 52%, O 45%"}, {"frequency_cm-1": 402, "symmetry": "Ag", "relative_intensity": null, "raman_active": true, "kinetic_energy": "O 56%, Li 41%"}, {"frequency_cm-1": 405, "symmetry": "Au (∥ b)", "relative_intensity": 21, "raman_active": false, "kinetic_energy": "Li 57%, O 42%"}, {"frequency_cm-1": 415, "symmetry": "Ag", "relative_intensity": null, "raman_active": true, "kinetic_energy": "Li 72%, O 22%"}, {"frequency_cm-1": 416, "symmetry": "Bg", "relative_intensity": null, "raman_active": true, "kinetic_energy": "Li 55%, O 44%"}, {"frequency_cm-1": 417, "symmetry": "Bu (⊥ b)", "relative_intensity": 7, "raman_active": false, "kinetic_energy": "Li 49%, O 46%"}, {"frequency_cm-1": 419, "symmetry": "Bg", "relative_intensity": null, "raman_active": true, "kinetic_energy": "O 61%, Li 38%"}, {"frequency_cm-1": 419, "symmetry": "Bu (⊥ b)", "relative_intensity": 31, "raman_active": false, "kinetic_energy": "Li 49%, O 45%"}, {"frequency_cm-1": 424, "symmetry": "Au (∥ b)", "relative_intensity": 0, "raman_active": false, "kinetic_energy": "O 68%, Li 32%"}, {"frequency_cm-1": 424, "symmetry": "Ag", "relative_intensity": null, "raman_active": true, "kinetic_energy": "Li 62%, O 31%"}, {"frequency_cm-1": 437, "symmetry": "Au (∥ b)", "relative_intensity": 9, "raman_active": false, "kinetic_energy": "O 47%, Li 36%, Si 16%"}, {"frequency_cm-1": 443, "symmetry": "Ag", "relative_intensity": null, "raman_active": true, "kinetic_energy": "Li 67%, O 29%"}, {"frequency_cm-1": 444, "symmetry": "Bu (⊥ b)", "relative_intensity": 4, "raman_active": false, "kinetic_energy": "Li 51%, O 47%"}, {"frequency_cm-1": 447, "symmetry": "Au (∥ b)", "relative_intensity": 2, "raman_active": false, "kinetic_energy": "Li 66%, O 29%"}, {"frequency_cm-1": 449, "symmetry": "Bu (⊥ b)", "relative_intensity": 64, "raman_active": false, "kinetic_energy": "Li 50%, O 45%"}, {"frequency_cm-1": 452, "symmetry": "Bg", "relative_intensity": null, "raman_active": true, "kinetic_energy": "Li 59%, O 36%"}, {"frequency_cm-1": 454, "symmetry": "Ag", "relative_intensity": null, "raman_active": true, "kinetic_energy": "Li 73%, O 24%"}, {"frequency_cm-1": 455, "symmetry": "Au (∥ b)", "relative_intensity": 3, "raman_active": false, "kinetic_energy": "Li 80%, O 20%"}, {"frequency_cm-1": 461, "symmetry": "Bu (⊥ b)", "relative_intensity": 60, "raman_active": false, "kinetic_energy": "Li 47%, O 47%"}, {"frequency_cm-1": 469, "symmetry": "Bu (⊥ b)", "relative_intensity": 4, "raman_active": false, "kinetic_energy": "O 49%, Li 43%"}, {"frequency_cm-1": 469, "symmetry": "Bg", "relative_intensity": null, "raman_active": true, "kinetic_energy": "Li 71%, O 26%"}, {"frequency_cm-1": 474, "symmetry": "Ag", "relative_intensity": null, "raman_active": true, "kinetic_energy": "O 72%, Li 25%", "motion": "stretches Pb–O"}, {"frequency_cm-1": 476, "symmetry": "Au (∥ b)", "relative_intensity": 59, "raman_active": false, "kinetic_energy": "Li 90%"}, {"frequency_cm-1": 479, "symmetry": "Bu (⊥ b)", "relative_intensity": 33, "raman_active": false, "kinetic_energy": "Li 57%, O 32%"}, {"frequency_cm-1": 479, "symmetry": "Bg", "relative_intensity": null, "raman_active": true, "kinetic_energy": "Li 72%, O 26%"}, {"frequency_cm-1": 483, "symmetry": "Au (∥ b)", "relative_intensity": 49, "raman_active": false, "kinetic_energy": "Li 63%, O 33%"}, {"frequency_cm-1": 484, "symmetry": "Ag", "relative_intensity": null, "raman_active": true, "kinetic_energy": "O 50%, Li 41%"}, {"frequency_cm-1": 485, "symmetry": "Bu (⊥ b)", "relative_intensity": 58, "raman_active": false, "kinetic_energy": "Li 55%, O 43%"}, {"frequency_cm-1": 491, "symmetry": "Ag", "relative_intensity": null, "raman_active": true, "kinetic_energy": "Li 71%, O 24%"}, {"frequency_cm-1": 496, "symmetry": "Bg", "relative_intensity": null, "raman_active": true, "kinetic_energy": "Li 75%, O 22%"}, {"frequency_cm-1": 506, "symmetry": "Bu (⊥ b)", "relative_intensity": 20, "raman_active": false, "kinetic_energy": "Li 50%, O 40%"}, {"frequency_cm-1": 507, "symmetry": "Ag", "relative_intensity": null, "raman_active": true, "kinetic_energy": "Li 57%, O 37%"}, {"frequency_cm-1": 509, "symmetry": "Bu (⊥ b)", "relative_intensity": 22, "raman_active": false, "kinetic_energy": "Li 59%, O 31%"}, {"frequency_cm-1": 519, "symmetry": "Au (∥ b)", "relative_intensity": 4, "raman_active": false, "kinetic_energy": "Li 59%, O 38%"}, {"frequency_cm-1": 521, "symmetry": "Ag", "relative_intensity": null, "raman_active": true, "kinetic_energy": "O 54%, Li 44%"}, {"frequency_cm-1": 523, "symmetry": "Bg", "relative_intensity": null, "raman_active": true, "kinetic_energy": "Li 84%, O 15%"}, {"frequency_cm-1": 534, "symmetry": "Ag", "relative_intensity": null, "raman_active": true, "kinetic_energy": "Li 59%, O 33%"}, {"frequency_cm-1": 539, "symmetry": "Au (∥ b)", "relative_intensity": 4, "raman_active": false, "kinetic_energy": "Li 71%, O 26%"}, {"frequency_cm-1": 543, "symmetry": "Ag", "relative_intensity": null, "raman_active": true, "kinetic_energy": "Li 63%, O 30%"}, {"frequency_cm-1": 552, "symmetry": "Bu (⊥ b)", "relative_intensity": 3, "raman_active": false, "kinetic_energy": "O 56%, Li 33%"}, {"frequency_cm-1": 552, "symmetry": "Bg", "relative_intensity": null, "raman_active": true, "kinetic_energy": "Li 72%, O 26%"}, {"frequency_cm-1": 571, "symmetry": "Ag", "relative_intensity": null, "raman_active": true, "kinetic_energy": "Li 53%, O 41%"}, {"frequency_cm-1": 572, "symmetry": "Bu (⊥ b)", "relative_intensity": 7, "raman_active": false, "kinetic_energy": "Li 65%, O 24%"}, {"frequency_cm-1": 581, "symmetry": "Ag", "relative_intensity": null, "raman_active": true, "kinetic_energy": "Li 59%, O 35%"}, {"frequency_cm-1": 585, "symmetry": "Bu (⊥ b)", "relative_intensity": 13, "raman_active": false, "kinetic_energy": "Li 72%, O 24%"}, {"frequency_cm-1": 588, "symmetry": "Au (∥ b)", "relative_intensity": 5, "raman_active": false, "kinetic_energy": "Li 81%, O 18%"}, {"frequency_cm-1": 594, "symmetry": "Bg", "relative_intensity": null, "raman_active": true, "kinetic_energy": "Li 69%, O 26%"}, {"frequency_cm-1": 594, "symmetry": "Bu (⊥ b)", "relative_intensity": 3, "raman_active": false, "kinetic_energy": "Li 70%, O 28%"}, {"frequency_cm-1": 595, "symmetry": "Ag", "relative_intensity": null, "raman_active": true, "kinetic_energy": "Li 68%, O 25%"}, {"frequency_cm-1": 602, "symmetry": "Au (∥ b)", "relative_intensity": 0, "raman_active": false, "kinetic_energy": "Li 56%, O 32%"}, {"frequency_cm-1": 605, "symmetry": "Bu (⊥ b)", "relative_intensity": 0, "raman_active": false, "kinetic_energy": "Li 50%, O 43%"}, {"frequency_cm-1": 606, "symmetry": "Bg", "relative_intensity": null, "raman_active": true, "kinetic_energy": "Li 58%, O 33%"}, {"frequency_cm-1": 615, "symmetry": "Ag", "relative_intensity": null, "raman_active": true, "kinetic_energy": "Li 60%, O 37%"}, {"frequency_cm-1": 620, "symmetry": "Bu (⊥ b)", "relative_intensity": 0, "raman_active": false, "kinetic_energy": "Li 85%"}, {"frequency_cm-1": 642, "symmetry": "Ag", "relative_intensity": null, "raman_active": true, "kinetic_energy": "Li 83%"}, {"frequency_cm-1": 642, "symmetry": "Au (∥ b)", "relative_intensity": 21, "raman_active": false, "kinetic_energy": "Li 67%, O 30%"}, {"frequency_cm-1": 652, "symmetry": "Bu (⊥ b)", "relative_intensity": 27, "raman_active": false, "kinetic_energy": "Li 81%, O 16%"}, {"frequency_cm-1": 657, "symmetry": "Bg", "relative_intensity": null, "raman_active": true, "kinetic_energy": "Li 50%, O 46%"}, {"frequency_cm-1": 683, "symmetry": "Ag", "relative_intensity": null, "raman_active": true, "kinetic_energy": "Li 68%, O 29%"}, {"frequency_cm-1": 827, "symmetry": "Bu (⊥ b)", "relative_intensity": 13, "raman_active": false, "kinetic_energy": "O 88%", "motion": "stretches Si–O"}, {"frequency_cm-1": 836, "symmetry": "Ag", "relative_intensity": null, "raman_active": true, "kinetic_energy": "O 94%", "motion": "stretches Si–O symmetrically"}, {"frequency_cm-1": 838, "symmetry": "Bu (⊥ b)", "relative_intensity": 14, "raman_active": false, "kinetic_energy": "O 86%", "motion": "stretches Si–O"}, {"frequency_cm-1": 843, "symmetry": "Au (∥ b)", "relative_intensity": 84, "raman_active": false, "kinetic_energy": "O 56%, Si 43%", "motion": "stretches Si–O antisymmetrically"}, {"frequency_cm-1": 846, "symmetry": "Ag", "relative_intensity": null, "raman_active": true, "kinetic_energy": "O 80%", "motion": "stretches Si–O"}, {"frequency_cm-1": 852, "symmetry": "Bg", "relative_intensity": null, "raman_active": true, "kinetic_energy": "O 53%, Si 46%", "motion": "stretches Si–O antisymmetrically"}, {"frequency_cm-1": 878, "symmetry": "Ag", "relative_intensity": null, "raman_active": true, "kinetic_energy": "O 61%, Si 38%", "motion": "stretches Si–O antisymmetrically"}, {"frequency_cm-1": 888, "symmetry": "Bu (⊥ b)", "relative_intensity": 67, "raman_active": false, "kinetic_energy": "O 55%, Si 42%", "motion": "stretches Si–O antisymmetrically"}, {"frequency_cm-1": 902, "symmetry": "Ag", "relative_intensity": null, "raman_active": true, "kinetic_energy": "O 58%, Si 38%", "motion": "stretches Si–O antisymmetrically"}, {"frequency_cm-1": 920, "symmetry": "Bu (⊥ b)", "relative_intensity": 33, "raman_active": false, "kinetic_energy": "O 61%, Si 38%", "motion": "stretches Si–O antisymmetrically"}, {"frequency_cm-1": 925, "symmetry": "Ag", "relative_intensity": null, "raman_active": true, "kinetic_energy": "O 57%, Si 43%", "motion": "stretches Si–O antisymmetrically"}, {"frequency_cm-1": 927, "symmetry": "Bu (⊥ b)", "relative_intensity": 100, "raman_active": false, "kinetic_energy": "O 61%, Si 37%", "motion": "stretches Si–O antisymmetrically"}, {"frequency_cm-1": 944, "symmetry": "Au (∥ b)", "relative_intensity": 49, "raman_active": false, "kinetic_energy": "O 56%, Si 43%", "motion": "stretches Si–O antisymmetrically"}, {"frequency_cm-1": 945, "symmetry": "Bg", "relative_intensity": null, "raman_active": true, "kinetic_energy": "O 56%, Si 43%", "motion": "stretches Si–O antisymmetrically"}, {"frequency_cm-1": 978, "symmetry": "Ag", "relative_intensity": null, "raman_active": true, "kinetic_energy": "O 58%, Si 39%", "motion": "stretches Si–O antisymmetrically"}, {"frequency_cm-1": 990, "symmetry": "Bu (⊥ b)", "relative_intensity": 16, "raman_active": false, "kinetic_energy": "O 55%, Si 42%", "motion": "stretches Si–O antisymmetrically"}]}, "ground_state": {"method": "r²SCAN", "program": "dft", "energy_above_hull_meV_per_atom": 2, "magnetic_order": "none"}, "notes_on_the_results": {"notes": ["The second strongest line, at 843 cm⁻¹, is 84% as strong as the strongest, so a small error could make them change places.", "The Born charges, as means over directions and each element's atoms, are 1.04 for Li, 2.25 for Pb, 2.84 for Si and −1.84 for O. A line's dipole needn't follow from the mean Born charges, since their principal values run from 0.69 to 1.33 for Li and from −2.92 to −1.05 for O.", "The lowest vibration at Γ, at 35 cm⁻¹, is too near zero to tell whether the crystal would distort."]}, "run_times": {"this_property": ["r²SCAN DFPT Γ-point phonons, permittivity and Born charges with their ground state (46 atoms, 25 k-points, further k-points of its own for the field's response): 2.3 min on 16 vCPUs (Intel Xeon)."]}}